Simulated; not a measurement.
{"formula": "NiCuGa2", "space_group": "Pnma", "property": "orbital make-up of the electronic states", "method": {"name": "r²SCAN, with Löwdin's projections of the states", "program": "our DFT code", "known_error": "In our tests on 61 crystals, our DFT code and VASP agreed within 0.05 eV on a centre and 1 point on a share nine times in ten, but another choice of orbitals often changes a share by 10 to 60% of itself, and typically moves a centre by 0.1 eV, or by 0.3 for an early metal's d and 0.7 for a metal's p."}, "notes": ["Our DFT code projects the states on free atoms' orbitals, made orthogonal by Löwdin's method, and our own script averages over energy, so counts and shares are approximate.", "A shell's centre is the mean energy of the middle 80% of its filled states, over all its element's atoms, and its marks are the means around their 10% and 90% points. Its count includes its share of the bonds, so a formally empty shell has one too.", "Energies are from the Fermi level, and states are counted down to −12 eV, or −17 for Ga 4s and Ga 4p. A shell may have gaps between its marks, so its centre is a mean and needn't be a level. Weight in a distant band can pull a mark far out, and the centre too.", "Densities of states are of both spins, and are converged to about 5%, except beside narrow peaks and in dips. Those at the Fermi level are averaged over about 0.1 eV, so beside a steep edge they take in its tail.", "The rest of the states lies in shells that aren't named, such as most elements' outer s, or in no orbital, as between the atoms. Most metals' empty p shells aren't projected on, so their neighbours' counts and shares take in part of that weight."], "values": {"filled_shells": {"Ni 3d": {"electrons_per_atom": 8.9, "centre_eV": -2.07, "lower_mark_eV": -3.7, "upper_mark_eV": -1.0}, "Cu 3d": {"electrons_per_atom": 9.7, "centre_eV": -3.49, "lower_mark_eV": -4.6, "upper_mark_eV": -2.2}, "Ga 4s": {"electrons_per_atom": 1.2, "centre_eV": -6.78, "lower_mark_eV": -10.5, "upper_mark_eV": -1.9}, "Ga 4p": {"electrons_per_atom": 2.3, "centre_eV": -4.3, "lower_mark_eV": -9.0, "upper_mark_eV": -0.9}}, "states_at_the_fermi_level_per_eV_per_atom": 0.27, "mean_states_per_eV_per_atom_in_ranges_from_the_fermi_level": {"−1.5 to 0 eV": 0.55, "−0.3 to 0 eV": 0.31, "0 to 0.3 eV": 0.26, "0 to 1.5 eV": 0.24}, "shares_at_the_fermi_level_percent": {"Ga 4p": 41, "Ni 3d": 36, "Ga 4s": 9, "Cu 3d": 8, "the rest": 7}, "states_at_the_fermi_level_per_eV_per_atom_of_its_element": {"Ni 3d": 0.38, "Cu 3d": 0.089, "Ga 4s": 0.047, "Ga 4p": 0.22}}, "structure": {"cell": {"a": 5.03, "b": 3.798, "c": 10.901}, "sites": [["Ni", "4c", 0.0118, 0.25, 0.1789], ["Cu", "4c", 0.0355, 0.25, 0.4132], ["Ga", "4c", 0.1495, 0.25, 0.9532], ["Ga", "4c", 0.1773, 0.25, 0.696]], "relaxed_in": "r²SCAN", "starting_structure": "a calculated one from the Alexandria database"}, "ground_state": {"method": "r²SCAN", "program": "our DFT code", "energy_above_hull_meV_per_atom": 106, "magnetic_order": "none"}, "notes_on_the_results": {"notes": ["Within 1.5 eV of the Fermi level the density of states, per eV and atom and averaged over about 0.1 eV, is highest (0.92) at −0.95 eV. Within 1.5 eV of the Fermi level it is lowest (0.15) at +0.65 eV."]}, "run_times": {"this_property": ["Our DFT code, r²SCAN single point with density of states (16 atoms, 252 k-points, 1,326-point k-mesh for the density of states): 87 s on 16 vCPUs (Intel Xeon)."]}}